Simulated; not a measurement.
{"formula": "W3NiB3", "space_group": "Cmcm", "property": "orbital make-up of the electronic states", "method": {"name": "r²SCAN, with Löwdin's projections of the states", "program": "our DFT code", "known_error": "In our tests on 61 crystals, our DFT code and VASP agreed within 0.05 eV on a centre and 1 point on a share nine times in ten, but another choice of orbitals often changes a share by 10 to 60% of itself, and typically moves a centre by 0.1 eV, or by 0.3 for an early metal's d and 0.7 for a metal's p."}, "notes": ["Our DFT code projects the states on free atoms' orbitals, made orthogonal by Löwdin's method, and our own script averages over energy, so counts and shares are approximate.", "A shell's centre is the mean energy of the middle 80% of its filled states, over all its element's atoms, and its marks are the means around their 10% and 90% points. Its count includes its share of the bonds, so a formally empty shell has one too.", "Energies are from the Fermi level, and states are counted down to −12 eV, or −17 for W 5d and B 2p. A shell may have gaps between its marks, so its centre is a mean and needn't be a level. Weight in a distant band can pull a mark far out, and the centre too.", "Densities of states are of both spins, and are converged to about 5%, except beside narrow peaks and in dips. Those at the Fermi level are averaged over about 0.1 eV, so beside a steep edge they take in its tail.", "The rest of the states lies in shells that aren't named, such as most elements' outer s, or in no orbital, as between the atoms. Most metals' empty p shells aren't projected on, so their neighbours' counts and shares take in part of that weight.", "These states are calculated without spin–orbit coupling, which would split W 5d."], "structure": {"cell": {"a": 3.19, "b": 8.399, "c": 10.73}, "sites": [["W", "4c", 0, 0.0019, 0.25], ["W", "8f", 0, 0.2881, 0.1082], ["Ni", "4a", 0, 0, 0], ["B", "4c", 0, 0.7086, 0.25], ["B", "8f", 0, 0.4122, 0.6037]], "relaxed_in": "r²SCAN", "starting_structure": "a calculated one from the Materials Project"}, "values": {"filled_shells": {"W 5d": {"electrons_per_atom": 4.9, "centre_eV": -4.16, "lower_mark_eV": -8.2, "upper_mark_eV": -1.1}, "Ni 3d": {"electrons_per_atom": 8.7, "centre_eV": -3.16, "lower_mark_eV": -5.4, "upper_mark_eV": -1.2}, "B 2p": {"electrons_per_atom": 2.6, "centre_eV": -5.71, "lower_mark_eV": -9.7, "upper_mark_eV": -2.6}}, "states_at_the_fermi_level_per_eV_per_atom": 0.28, "mean_states_per_eV_per_atom_in_ranges_from_the_fermi_level": {"−1.5 to 0 eV": 0.37, "−0.3 to 0 eV": 0.3, "0 to 0.3 eV": 0.27, "0 to 1.5 eV": 0.42}, "shares_at_the_fermi_level_percent": {"W 5d": 67, "Ni 3d": 18, "B 2p": 11, "the rest": 4}, "states_at_the_fermi_level_per_eV_per_atom_of_its_element": {"W 5d": 0.44, "Ni 3d": 0.36, "B 2p": 0.07}}, "ground_state": {"method": "r²SCAN", "program": "our DFT code", "energy_above_hull_meV_per_atom": 0, "magnetic_order": "none"}, "notes_on_the_results": {"notes": ["Within 1.5 eV of the Fermi level the density of states, per eV and atom and averaged over about 0.1 eV, is highest (0.55) at +1.30 eV. Within 1.5 eV of the Fermi level it is lowest (0.21) at −0.45 eV."]}, "run_times": {"this_property": ["Our DFT code, r²SCAN single point with density of states (14 atoms, 576 k-points, 2,904-point k-mesh for the density of states): 28 s on 16 vCPUs (AMD EPYC)."]}}